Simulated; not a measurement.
{"formula": "La6Mg5Ga", "space_group": "Cmmm", "property": "surface energy and work function", "of": {"face": "(0 1 0)", "termination": "Mg, with Mg at 0.09 Å and 2 La at 0.23 Å beneath it as cut"}, "method": {"name": "r²SCAN on a slab", "program": "dft", "known_error": "In our r²SCAN tests, work functions were 0.2 eV too low on average and up to 0.7 (37 faces of 16 crystals), and five elements' mean surface energies within 21% of measurement; compounds' are untested."}, "notes": ["The surface stress is rough: in our test on one face of a metal, it went from 0.8 to 1.9 N/m with the mesh and the thickness.", "The cut breaks 18.2 La–Mg (3.36 to 3.51 Å) bonds per nm², for the two new faces together.", "The slab is bare and stoichiometric. A learned potential (PET-OMat) chose its cut and starting positions, from which r²SCAN relaxed it. A reconstruction may have been missed, and no other thickness was tried."], "structure": {"cell": {"a": 5.546, "b": 16.669, "c": 7.933}, "sites": [["La", "4k", 0, 0, 0.2667], ["La", "8n", 0, 0.3397, 0.259], ["Mg", "2b", 0.5, 0, 0], ["Mg", "4i", 0, 0.1687, 0], ["Mg", "4j", 0, 0.1742, 0.5], ["Ga", "2c", 0.5, 0, 0.5]], "relaxed_in": "r²SCAN", "starting_structure": "a calculated one from the Alexandria database", "slab": {"atoms": 24, "thickness_A": 16.7, "surface_cell": {"a": 5.55, "b": 7.93, "gamma": 90.0}}}, "values": {"surface_energy_J_per_m2": 0.79, "work_function_eV": 3.4, "tensile_surface_stress_averaged_over_directions_N_per_m": 0.4, "outer_atoms_move_out_from_slab_middle_A": {"Mg": 0.29}}, "ground_state": {"method": "r²SCAN", "program": "dft", "energy_above_hull_meV_per_atom": 19, "magnetic_order": "none"}, "run_times": {"this_property": ["The learned potential PET-OMat, first guess at the structure, which DFT may not use (12 atoms): 7 s on 4 vCPUs (Intel Xeon).", "The learned potential PET-OMat, screening and relaxations of candidate slabs, 4 runs (at most 112 atoms): from 24 s (1 face) to 2.1 min (14 faces) on 16 vCPUs, summing to 4.6 min.", "r²SCAN relaxation in a fixed cell, 4 runs (cell with vacuum): from 69 s (48 atoms, 15 k-points, 4 steps) to 3.1 min (48 atoms, 21 k-points, 6 steps) on 16 vCPUs (Intel Xeon), summing to 7.3 min.", "r²SCAN single point, 8 runs: from 17 s (12 atoms, 900 k-points) to 4.5 min (48 atoms, 40 k-points, cell with vacuum) on 16 vCPUs, summing to 12 min.", "Together these used 6.4 vCPU-hours.", "These runs were for 4 cuts of its faces together."]}}